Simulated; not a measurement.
{"formula": "C7H6FNO", "space_group": "P2_1/c", "property": "band gap under pressure", "method": {"name": "r²SCAN+rVV10, from cells of slightly less and more volume with the shape and atoms relaxed, at 0 K", "program": "dft", "known_error": "In our tests of r²SCAN on nine mostly stiff crystals without moments, the gap's dE/d ln V was on average 1.0 eV from the measured one and its dE/dP 7 meV per GPa, though a soft crystal's error per GPa can be many times that."}, "notes": ["Its molecules, chains or layers are only weakly bound to one another, so the modulus, and any slope per GPa, is rough.", "The remaining notes are on the crystal's structure and ground state.", "In a crystal of molecules, the gap in r²SCAN+rVV10 was typically 35 to 45% narrower than by G₀W₀ in our tests."], "structure": {"cell": {"a": 8.508, "b": 7.655, "c": 9.477, "beta": 91.87}, "sites": [["C", "4e", 0.0941, 0.0742, 0.3443], ["C", "4e", 0.1264, 0.2086, 0.4385], ["C", "4e", 0.1754, 0.5813, 0.8626], ["C", "4e", 0.2343, 0.1931, 0.5502], ["C", "4e", 0.2836, 0.6032, 0.975], ["C", "4e", 0.3116, 0.0349, 0.569], ["C", "4e", 0.3712, 0.7291, 0.4857], ["H", "4e", 0.0078, 0.0905, 0.2589], ["H", "4e", 0.1546, 0.6879, 0.7894], ["H", "4e", 0.258, 0.1967, 0.1194], ["H", "4e", 0.3969, 0.0207, 0.6554], ["H", "4e", 0.4079, 0.7477, 0.7017], ["H", "4e", 0.4945, 0.5677, 0.6168], ["O", "4e", 0.3904, 0.6399, 0.3769], ["N", "4e", 0.4289, 0.6798, 0.6116], ["F", "4e", 0.0491, 0.1391, 0.921]], "relaxed_in": "r²SCAN+rVV10", "starting_structure": "a measured one from the Crystallography Open Database"}, "values": {"gap_slope_with_pressure_meV_per_GPa": -214, "gap_slope_with_log_volume_eV": 2.4, "least_direct_gap_slope_with_log_volume_eV": 2.89, "hydrostatic_bulk_modulus_GPa": 11.2}, "ground_state": {"method": "r²SCAN+rVV10", "program": "dft", "energy_above_hull_meV_per_atom": 235, "band_gap_eV": 3.9, "magnetic_order": "none"}, "notes_on_the_results": {"notes": ["With 2% less and more volume (steps of 0.02 in ln V), and the shape and atoms relaxed, the pressure changes by +0.24 and −0.21 GPa, which is a bulk modulus of 11.2 GPa. Each 1% of volume changes a by 0.67%, b by 0.14% and c by 0.21%, and the angles too.", "The r²SCAN+rVV10 gap changes by −49 meV when squeezed and by +47 meV when stretched, so dE/d ln V is 2.40 eV and dE/dP is −214.0 meV per GPa.", "The least direct gap changes by −62 meV when squeezed and by +54 meV when stretched, so its dE/d ln V is 2.89 eV and its dE/dP is −258.0 meV per GPa.", "The remaining notes are on the crystal's structure and ground state.", "Its volume ends 5% smaller than in the measured structure from which it began. The calculation leaves out thermal and zero-point expansion."]}, "run_times": {"this_property": ["r²SCAN+rVV10 relaxation in a fixed cell, 9 runs (64 atoms, 72 k-points): from 16 s (3 steps) to 3.2 min (8 steps) on 16 vCPUs, summing to 11 min.", "r²SCAN+rVV10 single point with band energies, 3 runs (64 atoms, 3×3×3 k-mesh, bands at 49 k-points): 16 to 39 s each on 16 vCPUs (Intel Xeon), summing to 82 s.", "Together these used 3.4 vCPU-hours."]}}